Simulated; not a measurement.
{"formula": "Mg2Pt2ZnSi", "space_group": "Ibam", "property": "plasma frequency and Fermi velocity", "method": {"name": "r²SCAN", "program": "The DFT code and BoltzTraP2 26.3.1", "known_error": "In our tests on 28 metals, its plasma frequencies missed the measured ones by 13% in the median and were mostly too high, most of all in the magnets Fe and FeSn, at 1.7 and 2.6 times the measured."}, "notes": ["BoltzTraP2 interpolated the bands from 3616 irreducible k-points. The sums over the Fermi surface are at 300 K, without spin–orbit coupling. The plasma frequency is Drude's, unscreened. All electrons are taken to have one mean free path λ, which isn't calculated. Correlations that make electrons heavier are left out."], "structure": {"cell": {"a": 5.358, "b": 14.249, "c": 5.238}, "sites": [["Mg", "8j", 0.1923, 0.1867, 0], ["Pt", "8j", 0.1996, 0.383, 0], ["Zn", "4a", 0, 0, 0.25], ["Si", "4b", 0.5, 0, 0.25]], "relaxed_in": "r²SCAN", "starting_structure": "a calculated one from the Alexandria database"}, "values": {"plasma_frequency_eV": 4.91, "rms_fermi_velocity_1e5_m_per_s": 6.72, "resistivity_times_mean_free_path_1e-16_ohm_m2": 14.9, "lowest_plasma_frequency_eV": 3.94, "highest_plasma_frequency_eV": 5.61, "resistivity_times_mean_free_path_along_best_axis_1e-16_ohm_m2": 11.4, "resistivity_times_mean_free_path_along_worst_axis_1e-16_ohm_m2": 23.8}, "ground_state": {"method": "r²SCAN", "program": "dft", "energy_above_hull_meV_per_atom": 94, "magnetic_order": "none"}, "notes_on_the_results": {"notes": ["The plasma frequency is 5.61 eV along b, 5.04 along c and 3.94 along a, with a root mean square of 4.91. On their own k-mesh, these sums have 0.34 states per eV and atom at the Fermi level.", "The resistivity times λ is 11.4 × 10⁻¹⁶ Ω m² along b, 13.9 along c and 23.8 along a, with a harmonic mean of 14.9."]}, "run_times": {"this_property": ["r²SCAN single point with band energies, 11 runs (12 atoms, 240 k-points): from 9 s (bands at 192 k-points) to 61 s (bands at 1,331 k-points) on 16 vCPUs, summing to 6.4 min.", "BoltzTraP2, band interpolation and Boltzmann transport, 4 runs (12 atoms, 5 bands): from 5 s (73 irreducible k-points) to 12 s (1,331 irreducible k-points) on 4 vCPUs (Intel Xeon), summing to 30 s.", "BoltzTraP2, band interpolation and Boltzmann transport (12 atoms, 5 bands, 3,616 irreducible k-points): 43 s on 32 vCPUs (Intel Xeon).", "Together these used 2.1 vCPU-hours."]}}